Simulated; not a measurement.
{"series": "Nb adatoms on TiN(111), with different endings", "what_changes": "the surface's ending", "about": "These values are gathered from the members' own records, and the series may have further members that aren't given here. A pair of members is compared in the methods that have both. The methods disagree on it if two put it in opposite orders, each by more than any stated margin, and it's otherwise too close to tell if one is within that margin. Signs are counted likewise. A percentage is null where the mean size is within the margin. Agreement between methods doesn't show that they're right.", "quantities": [{"quantity": "adsorption energy, in eV", "methods_and_checks": ["Plane-wave PAW in the DFT code. Sites and paths were searched on a learned potential that was corrected to each member's first method, and were converged in every semilocal one, while any hybrid's values are single points. An adsorption energy is from the clean slab and the free atom, and is negative where the atom binds. Against 26 measured adsorption energies of metal atoms, nearly all on metals, r²SCAN+rVV10's median error is 26% (0.53 eV; always guessing the measured median gives 15%), and it binds too strongly in 21. That misses our mark of 10%."], "members": [{"member": "TiN(111), with a full layer of F in the places of the next N", "note": "Its own record lists a doubt, and the adatom is only metastable on the surface. A rearranged structure has an adsorption energy of -2.60 eV in r²SCAN+rVV10.", "r²SCAN+rVV10": -2.194, "rev-vdW-DF2": -2.558, "RPBE": -0.44}, {"member": "TiN(111), with a full layer of NH in the places of the next N", "note": "Its own record lists a doubt, and the adatom is only metastable on the surface. A rearranged structure has an adsorption energy of -6.48 eV in r²SCAN+rVV10. Its lowest site has opened a bond of the surface's caps.", "r²SCAN+rVV10": -5.902, "rev-vdW-DF2": -6.738, "RPBE": -5.729}, {"member": "TiN(111), with a full layer of O in the places of the next N", "r²SCAN+rVV10": -4.951, "rev-vdW-DF2": -5.833, "RPBE": -4.709}, {"member": "bare TiN(111), ending in Ti", "note": "Its own record lists a doubt.", "rev-vdW-DF2": -5.751, "r²SCAN+rVV10": -5.398, "RPBE": -5.009}], "agreement": {"margin": 0.02, "all methods": {"on_each_member's_sign": {"agree": 4, "disagree": 0}, "on_each_pair's_order": {"agree": 5, "disagree": 1}}, "rev-vdW-DF2 against r²SCAN+rVV10": {"on_each_member's_sign": {"agree": 4, "disagree": 0}, "on_each_pair's_order": {"agree": 5, "disagree": 1}, "mean_difference": -0.609, "mean_absolute_difference_as_percent_of_the_mean_size": 13.2, "mean_absolute_difference_in_changes_between_members_as_percent_of_their_mean_size": 17.8}, "RPBE against r²SCAN+rVV10": {"on_each_member's_sign": {"agree": 4, "disagree": 0}, "on_each_pair's_order": {"agree": 6, "disagree": 0}, "mean_difference": 0.639, "mean_absolute_difference_as_percent_of_the_mean_size": 13.9, "mean_absolute_difference_in_changes_between_members_as_percent_of_their_mean_size": 42.3}}}, {"quantity": "barrier for hopping, in the easiest direction, in eV", "methods_and_checks": ["Plane-wave PAW in the DFT code. Sites and paths were searched on a learned potential that was corrected to each member's first method, and were converged in every semilocal one, while any hybrid's values are single points. A barrier for hopping is the highest saddle on the lowest route that was found from the adatom's lowest site to a copy of it, less that site's energy. On flat faces, mostly of metals, r²SCAN+rVV10's barriers have a median error of 26% against 87 measurements, which misses our mark of 20%. Only 9 of them weren't on metals."], "members": [{"member": "TiN(111), with a full layer of O in the places of the next N", "r²SCAN+rVV10": 1.371, "rev-vdW-DF2": 1.609, "RPBE": 1.532}, {"member": "bare TiN(111), ending in Ti", "note": "Its own record lists a doubt.", "rev-vdW-DF2": 0.195, "r²SCAN+rVV10": 0.2, "RPBE": 0.181}], "agreement": {"margin": 0.02, "all methods": {"on_each_member's_sign": {"agree": 2, "disagree": 0}, "on_each_pair's_order": {"agree": 1, "disagree": 0}}, "rev-vdW-DF2 against r²SCAN+rVV10": {"on_each_member's_sign": {"agree": 2, "disagree": 0}, "on_each_pair's_order": {"agree": 1, "disagree": 0}, "mean_difference": 0.116, "mean_absolute_difference_as_percent_of_the_mean_size": 15.5, "mean_absolute_difference_in_changes_between_members_as_percent_of_their_mean_size": 20.8}, "RPBE against r²SCAN+rVV10": {"on_each_member's_sign": {"agree": 2, "disagree": 0}, "on_each_pair's_order": {"agree": 1, "disagree": 0}, "mean_difference": 0.071, "mean_absolute_difference_as_percent_of_the_mean_size": 11.5, "mean_absolute_difference_in_changes_between_members_as_percent_of_their_mean_size": 15.4}}}]}